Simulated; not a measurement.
{"formula": "TiS2", "space_group": "R-3m", "property": "point defect", "of": {"defect": "Gd on Ti's site"}, "method": {"name": "HSE06 supercell at one k-point, with the atoms held where r²SCAN+rVV10 left them after a search in PBEsol, and corrected for its size, with the 4f electrons of Gd held in the core, as many as Gd³⁺ has", "program": "VASP 6.6.1, with our DFT code for the band gap and the permittivities, and pydefect 0.10.1 for the correction", "known_error": "This sort of defect wasn't checked systematically, but donors' levels deeper than 0.1 eV were 0.3 eV from measured ones on average, and anion vacancies' 0.5 eV; any level at which the 4f shell of Gd gains or loses an electron is missing, and so is any charge that needs one."}, "notes": ["Charges from +1 to −1 were calculated, in a supercell of 48 atoms whose images lie 10.1 Å apart. There, at one mean-value k-point, away from Γ, VASP relaxed seven defect structures with PBEsol, and then, with r²SCAN+rVV10, the best at each charge that the defect held. A relaxation stops, often at its first step in the second functional, once it is predicted to gain under 4 meV more in the first or 8 meV in the second, and that gain is counted. One that runs out of steps may have up to 50 meV left. The size correction (after Kumagai and Oba) uses a static permittivity of 6 to 130 by axis.", "The 4f electrons of Gd are held in the core, so any band edge, level or trapping that they would bring is left out.", "Only the nearest neighbours are listed, so longer bonds may be left out."], "caution": "Some of these results are doubtful; see the notes after them.", "structure": {"cell": {"a": 3.41, "c": 18.91}, "sites": [["Ti", "3a", 0, 0, 0], ["S", "6c", 0, 0, 0.4076]], "relaxed_in": "r²SCAN+rVV10", "starting_structure": "a calculated one from the Materials Project"}, "values": {"host_band_gap_eV": 0.66, "stable_charges": [0, -1], "further_charges_may_be_stable": true, "transition_levels": [{"charges": "0/-1", "above_valence_band_eV": null, "below_conduction_band_eV": null}]}, "ground_state": {"method": "r²SCAN+rVV10", "program": "our DFT code", "energy_above_hull_meV_per_atom": 27, "magnetic_order": "none"}, "notes_on_the_results": {"notes": ["VASP then ran HSE06 on two of the defect's structures and on the perfect cell, with the atoms held. Those are the states that were stable in r²SCAN or might become so, and the hybrid hasn't tested any other charge. The valence-band top is the perfect cell's highest level, moved by r²SCAN's step from its k-point to the true top, and the gap of 0.7 eV is HSE06's by our DFT code.", "As the Fermi level rises through the gap, the defect's charge goes from 0 to −1. (0/−1) isn't settled: at a charge of 0, not every starting structure settled in the search for a distortion that traps its hole. It isn't known whether the defect can turn positive.", "Counting from the valence-band top, the study from r²SCAN+rVV10's energies, in the same gap, has (0/−1) not settled.", "At a charge of −1, it has 6 S at 2.64 Å, where Ti had 6 S at 2.42 Å.", "In HSE06 some of the charge is in a band at a charge of 0, so that state is left out.", "These further numbers aren't settled. A state at a charge of 0 isn't counted, since some of the charge is in a band. If it is counted, then by HSE06's own states, at 0 and −1, (0/−1) lies 0.38 eV inside the valence band. The energy of so spread a hole depends on the cell. At its one k-point, the perfect crystal's highest filled level lies 0.51 eV below the valence-band top, and the hole gains up to 0.13 eV by exchange with itself.", "The remaining notes are on the crystal's structure and ground state.", "The crystal's relaxation moved far from the starting structure.", "The crystal lies 27 meV per atom above another structure of this formula, one from the Materials Project in space group P-3m1.", "In r²SCAN+rVV10, a gap as narrow as this crystal's is often half the real one, or less."]}, "run_times": {"this_property": ["Our DFT code, r²SCAN single point, 2 runs (3 atoms): 5 s (196 k-points) and 6 s (722 k-points) on 4 vCPUs (AMD EPYC).", "Our DFT code, r²SCAN single point with band energies, 3 runs (3 atoms, 432 k-points): from 5 s (bands at 8 k-points) to 7 s (bands at 214 k-points) on 4 vCPUs (AMD EPYC), summing to 17 s.", "Our DFT code, HSE06 single point with band energies (3 atoms, 256 k-points, bands at 1 k-point): 15 s on 16 vCPUs (AMD EPYC).", "Our DFT code, HSE06 single point (3 atoms, 256 k-points): 9 s on 16 vCPUs (AMD EPYC).", "Our DFT code, r²SCAN DFPT Γ-point phonons, permittivity and Born charges with their ground state (3 atoms, 722 k-points, 3,136-point k-mesh for the density and further k-points of its own for the field's response): 26 s on 16 vCPUs (AMD EPYC).", "pydefect, finite-size charge corrections, 7 runs: 4 to 5 s each on 4 vCPUs (AMD EPYC), summing to 29 s.", "Its runs, timed or not, include those on the perfect crystal, and the semilocal search for the defect's structures."]}}